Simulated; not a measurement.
{"formula": "C22H8F8", "space_group": "P-1", "property": "point defect", "of": {"defect": "S on F's site", "site": ["F", "2i", 0.4935, 0.9927, 0.3501]}, "method": {"name": "HSE06 supercell at one k-point, with the atoms held where r²SCAN+rVV10 left them after a search in PBEsol, and corrected for its size", "program": "VASP 6.6.1, with our DFT code for the band gap and the permittivities, and pydefect 0.10.1 for the correction"}, "notes": ["Only the nearest neighbours are listed, so longer bonds may be left out.", "The remaining notes are on the crystal's structure and ground state.", "In a crystal of molecules, the gap in r²SCAN+rVV10 was typically 35 to 45% narrower than by G₀W₀ in our tests."], "caution": "Some of these results are doubtful; see the notes after them.", "values": {"host_band_gap_eV": 3.43, "stable_charges": [0, -1], "transition_levels": [{"charges": "0/-1", "above_valence_band_eV": 1.8, "below_conduction_band_eV": 1.63}]}, "structure": {"cell": {"a": 6.261, "b": 7.009, "c": 9.538, "alpha": 75.57, "beta": 72.26, "gamma": 86.93}, "sites": [["C", "2i", 0.03, 0.365, 0.2498], ["C", "2i", 0.0318, 0.4403, 0.1023], ["C", "2i", 0.0675, 0.8798, 0.1781], ["C", "2i", 0.0941, 0.9537, 0.022], ["C", "2i", 0.1316, 0.1075, 0.714], ["C", "2i", 0.1643, 0.4886, 0.937], ["C", "2i", 0.1804, 0.6365, 0.6391], ["C", "2i", 0.2952, 0.9411, 0.907], ["C", "2i", 0.3153, 0.0182, 0.7566], ["C", "2i", 0.3719, 0.5681, 0.678], ["C", "2i", 0.3688, 0.4917, 0.8305], ["H", "2i", 0.177, 0.3075, 0.2821], ["H", "2i", 0.1927, 0.695, 0.5204], ["H", "2i", 0.5201, 0.4409, 0.8586], ["H", "2i", 0.5299, 0.5762, 0.5888], ["F", "2i", 0.1514, 0.1753, 0.5672], ["F", "2i", 0.238, 0.7967, 0.226], ["F", "2i", 0.4729, 0.8512, 0.9413], ["F", "2i", 0.4935, 0.9927, 0.3501]], "relaxed_in": "r²SCAN+rVV10", "starting_structure": "a measured one from the Crystallography Open Database"}, "ground_state": {"method": "r²SCAN+rVV10", "program": "our DFT code", "energy_above_hull_meV_per_atom": 388, "magnetic_order": "none"}, "notes_on_the_results": {"notes": ["Charges from +1 to −1 were calculated, in a supercell of 114 atoms whose images lie 9.6 Å apart. There, at one mean-value k-point, away from Γ, VASP relaxed eleven defect structures with PBEsol, and then, with r²SCAN+rVV10, the best at each charge that the defect held. A relaxation stops, often at its first step in the second functional, once it is predicted to gain under 4 meV more in the first or 8 meV in the second, and that gain is counted. One that runs out of steps may have up to 50 meV left. The size correction (after Kumagai and Oba) uses a static permittivity of 2.3 to 3.8 by axis. Of three sites it is on the one that is lowest at a charge of −1, by 0.18 and 0.20 eV in PBEsol. Its other charges were started only there, and on another site its levels may differ. Of the four sites that F has, only three were calculated.", "VASP then ran HSE06 on two of the defect's structures and on the perfect cell, with the atoms held. Those are the states that were stable in r²SCAN or might become so, and the hybrid hasn't tested any other charge. The valence-band top is the perfect cell's highest level, moved by r²SCAN's step from its k-point to the true top, and the gap of 3.4 eV is HSE06's by our DFT code.", "As the Fermi level rises through the gap, the defect's charge goes from 0 to −1. (0/−1) lies 1.80 eV above the valence-band top and 1.63 eV below the conduction-band bottom. No positive state was found to be stable in the gap.", "Counting from the valence-band top, the study from r²SCAN+rVV10's energies, in the same gap, has (0/−1) at 1.74 eV.", "At a charge of −1, it has 1 C at 1.69 Å, where F had 1 C at 1.33 Å, and lies 0.5 Å off the site. At a charge of 0, with one unpaired electron and 39% of the atoms' spin on one S, it has 1 C at 1.68 Å, where F had 1 C at 1.33 Å, and lies 0.4 Å off the site.", "HSE06 often makes so wide a gap too narrow, by a few tenths of an eV or, in the widest, by over 2 eV, so levels may lie further from one edge or both than is given, and one just inside the true gap may be missed.", "The remaining notes are on the crystal's structure and ground state.", "Its volume ends 6% smaller than in the measured structure from which it began. The calculation leaves out thermal and zero-point expansion."], "on_the_method": {"known_error": "Only two deep acceptors' levels were checked, which were 0.06 and 0.13 eV deeper than measured."}}, "run_times": {"this_property": ["Our DFT code, r²SCAN single point, 2 runs (38 atoms): 5 s (30 k-points) and 18 s (120 k-points) on 16 vCPUs (AMD EPYC).", "Our DFT code, r²SCAN single point with band energies, 3 runs (38 atoms): from 11 s (48 k-points, bands at 4 k-points) to 20 s (30 k-points, bands at 106 k-points) on 16 vCPUs, summing to 44 s.", "Our DFT code, HSE06 single point with band energies (38 atoms, 30 k-points, bands at 3 k-points): 4.3 min on 16 vCPUs (Intel Xeon).", "Our DFT code, r²SCAN DFPT Γ-point phonons, permittivity and Born charges with their ground state (38 atoms, 48 k-points, further k-points of its own for the field's response): 2.9 min on 16 vCPUs (Intel Xeon).", "pydefect, finite-size charge corrections, 11 runs: 2 to 4 s each on 4 vCPUs, summing to 33 s.", "Its runs, timed or not, include those on the perfect crystal, and the semilocal search for the defect's structures."]}}